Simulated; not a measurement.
{"formula": "GaMo4S8", "space_group": "F-43m", "property": "relaxed structure and ground state", "method": {"name": "rev-vdW-DF2", "program": "VASP 6.6.1", "in_general": "The crystal is relaxed with density functional theory in VASP, a plane-wave PAW code, using rev-vdW-DF2, a nonlocal van der Waals functional, with spin. DFT starts from a learned potential's guess (PET-MAD or PET-OMat) where that lies near the starting structure, and from the starting structure too where the guess goes far. A few collinear magnetic orders are tried wherever a moment survives, and the relaxation keeps the starting symmetry unless such an order lowers it. All this is at 0 K, for perfectly ordered crystals, without zero-point energy, spin–orbit coupling or a Hubbard U. VASP gives the energies, forces and stresses, and our own optimiser moves the atoms and the cell, with the stress corrected for the finite cutoff.", "caveats": ["The ground state's runs didn't search the filling of the open d or f shell, so a state of lower energy, perhaps with a gap, may have been missed."]}, "caution": "Some of these results are doubtful; see the notes after them.", "structure": {"cell": {"a": 9.75}, "sites": [["Ga", "4a", 0, 0, 0], ["Mo", "16e", 0.3976, 0.3976, 0.3976], ["S", "16e", 0.136, 0.136, 0.136], ["S", "16e", 0.6345, 0.6345, 0.6345]], "relaxed_in": "rev-vdW-DF2", "starting_structure": "a measured one from the Crystallography Open Database", "before_relaxation": {"space_group": "F-43m", "cell": {"a": 9.74}, "sites": [["Ga", "4a", 0, 0, 0], ["Mo", "16e", 0.3974, 0.3974, 0.3974], ["S", "16e", 0.135, 0.135, 0.135], ["S", "16e", 0.6343, 0.6343, 0.6343]]}}, "values": {"volume_Å3_per_atom": 17.83, "density_g_per_cm3": 5.09, "formation_energy_eV_per_atom": -0.863, "band_gap_eV": 0.0, "magnetic_order": "ferromagnetic", "net_spin_moment_μB_per_formula_unit": 1.0, "largest_atomic_spin_moment_μB": 0.16}, "measured": ["Measured at an unlisted temperature: a = 9.740 Å (Journal of Solid State Chemistry, 1984; COD 1008242). The relaxed volume is 0.3% larger. In the measured cell, the relaxed fractional coordinates put every atom within 0.02 Å of its measured place."], "notes_on_the_results": {"notes": ["Relaxed GaMo₄S₈: space group F-43m, 13 atoms in the primitive cell, 17.83 Å³ per atom, 5.09 g/cm³", "Neighbours: Ga has 4 S at 2.30 Å [GaS₄ tetrahedron]. Mo has 6 S (3 at 2.35 and 3 at 2.59 Å) and 3 Mo at 2.83 Å [MoS₆ octahedron, uneven bonds, angles 75 to 104°]. S1 has 1 Ga at 2.30 Å and 3 Mo at 2.59 Å. S2 has 3 Mo at 2.35 Å.", "Formation energy: −0.863 eV per atom, from α-Ga (space group Cmce), bcc Mo (space group Im-3m) and orthorhombic S₈ (space group Fddd).", "Magnetism: ferromagnetic, with a net moment of 1.00 μB per formula unit (μ₀M = 0.050 T). The moments within atomic spheres, whose radii are about 0.4 of each atom's shortest bond and so grow with it, are Mo 0.16 μB. DFT often gives a metal weak moments that the real one lacks, so these may not be real.", "This is the lowest state found from 13 collinear starts. On the structure relaxed from parallel spins, rougher runs with fewer k-points give the states these energies in meV per Mo: parallel, 0; no moments, +5.4. With the full k-points, and relaxed only where that promised a gain, the best other state lies 5.4 meV per Mo higher.", "The Mo ions lie on a symmetry axis with their d level partly filled. Uniform strains that split it led to no clearly lower state, but no run started from a Jahn–Teller distortion that alternates from ion to ion. So rev-vdW-DF2 could have missed a gap that needs such a distortion, or an order of the orbitals or charges.", "Band gap (rev-vdW-DF2): none, so it is a metal. Its Fermi level lies less than 0.1 eV below a gap of about 1.1 eV, with 1 hole between them for every 13 atoms. The density of states at the Fermi level, averaged over about 0.1 eV, is 0.80 per eV per atom. Its spin polarisation is 68%, in favour of the minority spin. It is a half-metal: the majority spin has a gap of 1.22 eV, with the Fermi level 0.08 eV above the gap's lower edge. But the average reaches an edge of that gap, so the polarisation isn't a half-metal's 100% in the other spin, and the crystal may only be near one."]}, "run_times": {"this_calculation": ["VASP, rev-vdW-DF2 single point, 17 runs (13 atoms): from 41 s (3×3×3 k-mesh, spin-polarised, light settings) to 3.5 min (4×4×4 k-mesh, spin-polarised, light settings) on 16 vCPUs, summing to 28 min.", "VASP, rev-vdW-DF2 single point, 3 runs (26 atoms, 64 k-points, spin-polarised, light settings): 4.1 to 4.8 min each on 32 vCPUs (AMD EPYC), summing to 14 min.", "The learned potential PET-OMat, finite-difference Hessian to precondition DFT's relaxation, 4 runs (13 atoms): 9 to 10 s each on 4 vCPUs (AMD EPYC), summing to 38 s.", "VASP, rev-vdW-DF2 relaxation, 4 runs (13 atoms, spin-polarised): from 5.5 min (5×5×5 k-mesh, 4 steps) to 12 min (5×5×5 k-mesh, 6 steps) on 16 vCPUs (AMD EPYC), summing to 31 min.", "VASP, rev-vdW-DF2 single point with band energies (13 atoms, 6×6×6 k-mesh, bands at 32 k-points, spin-polarised): 2.9 min on 16 vCPUs (AMD EPYC).", "Together these used 24 vCPU-hours."]}}